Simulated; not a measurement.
{"property": "capture of carriers at a defect's level", "host": "wurtzite ZnO", "formula": "ZnO", "space_group": "P6_3mc", "defect": "Al on a site of Zn next to a vacancy of Zn", "symbol": "Al_Zn–v_Zn", "level": "(+1/0)", "series": ["Capture at the levels of Al_Zn–v_Zn in wurtzite ZnO", "Capture at the (+1/0) level of Al_Zn in wurtzite ZnO, alone and with a neighbouring defect", "Capture at the (+1/0) level of v_Zn in wurtzite ZnO, alone and with a neighbouring defect"], "method": "Every value is calculated by DFT, and not measured, in our plane-wave PAW DFT code. Each is under its method's name: the screened hybrid HSE06; DD-r²SCAN, which is r²SCAN with a share of 1/ε∞ = 0.229 of unscreened exact exchange; the middle-range hybrid HISS; or plain r²SCAN, whose gap is too narrow. The cell has 140 sites, on r²SCAN's lattice, with one mean-value k-point and smooth cutoffs centred on 510 eV (HSE06 and HISS) and 540 eV (DD-r²SCAN and r²SCAN). Each charge's start came from a search of many sites, shapes and spins in r²SCAN and HSE06, on an earlier build. HSE06 relaxed those starts. To find two states that a downhill path joins, one charge's structure is then given the other charge and relaxed. Each method relaxed both states at those spins, and followed each along the line through the minima, with closed shells kept unpolarised. Lower electronic states were searched for at both minima's structures, and not at the other points. The points take a looser SCF tolerance than the default, which moved a test's energy by under 0.2 meV. Where the carrier leaves its orbital on the defect, the difference of the two curves is extended as a straight line. Levels have Kumagai and Oba's correction (Phys. Rev. B 89, 195205), and count from that method's own band edges. The ions beyond the cell are added, as a second vibration that a point charge displaces, to the relaxation energies, Huang–Rhys factors, light, barriers and cross-sections. Cross-sections follow Alkauskas, Yan and Van de Walle (Phys. Rev. B 90, 075202), on each method's anharmonic curves. All take HSE06's electron–phonon coupling with the bands within 26 meV of the edge, uncorrected for the cell's charge, and a point charge's Sommerfeld factor at HSE06's harmonic mean mass. That analysis is by our own code. There is no spin–orbit coupling, dispersion term, vibrational entropy or narrowing of the gap by vibrations.", "lab_check": {"result": "This kind missed most of the marks that were set before it was compared with measurements. Only its levels passed. The figures are HSE06's, mostly for Si, Ge and GaN, and no gate oxide or silicon nitride was checked.", "levels": "Passed in HSE06 and DD-r²SCAN, and missed in the other two. 55 of 57 were found, and missed by 0.13 eV on average (10% of the gap), and by up to 0.67. DD-r²SCAN's missed by 0.13, HISS's by 0.18 and r²SCAN's by 0.28. Differences within a host missed by 0.14 eV, which is 90% of their mean size, though those over 0.2 eV had the right sign in 93% of pairs. The only three in oxides (Ga₂O₃ and ZnO) were all about 0.4 eV too shallow (34 to 71% of their depth). HSE06's gaps of GaN and AlN are 8% too narrow, and the other hybrids' 5 to 16% too wide. Oxides' gaps may be further off.", "relaxation_energies": "Missed. 20 were too large by 0.17 eV on average (53% of the measured mean), as an offset and not a factor, and the other hybrids' were larger still. In GaN about 0.07 eV of that comes from how the measured ones are defined. Changes within a host were good to 28%, and those over 0.1 eV had the right sign in 96% of pairs. Ten phonon energies were 37% too low, largely as they leave out the ions beyond the cell.", "light": "Missed. All 16 energies were too low, by 0.45 eV on average (17%; DD-r²SCAN's missed by 12% and HISS's by 11%) and by up to 1.3 in ZnO, though changes over 0.2 eV within a host all had the right sign. Ten widths in GaN were within 11% on average, but their order was unreliable.", "cross_sections": "Missed badly. 30 of 44 got a value. The 16 that release under three times their relaxation energy were off by a median factor of 10, and by up to 10⁵. The other 14 were off by a median factor of about 6,000, and by up to 10¹⁰ or more, nearly all too low, as were all 7 at attractive centres.", "barriers": "Missed. The cross-sections' own had a value for only 11, which missed by 0.02 eV on average, or as much as their size. Of the 16 classical barriers on the curves, 8 were under 0.1 eV, and the rest were 0.12 to 2.3 eV. So a high barrier or a small cross-section here doesn't show that the real capture is slow."}, "known_error": "A random sample, of 69 levels of 25 defects, was repeated in HSE06 in a cell about twice as large, at one k-point. In gaps over 2 eV the levels moved by 0.3% of the gap on average, the relaxation energies by 1.5% of their mean and the barriers by 5% of theirs. In narrower gaps those were 1.3%, 7% and 27%, the last mostly in a few cases. Cross-sections typically moved under twofold, but at worst by over 10⁵ (in Ge). By the later, fuller set of those repeats, about one in nine distances between the minima, and one in seven Huang–Rhys factors, moved by 10% or more. Searching 26 crossings in all coordinates changed their barriers by about 20% of their mean, and lowered 5 by over 0.1 eV. In a small cell, VASP's HSE06 repeated 172 sums of the two relaxation energies to 0.3% of their mean in the wider gaps, and to 0.5% in the narrower. In one more it ended in another electronic state, and was 55% higher. A barrier that rests on an extended curve is rough. Searching 61 defects again, with three times the random moves, found a lower state at 7 of their 183 stable charges (4%).", "definitions": "Q is the mass-weighted distance along the straight line from the higher charge's minimum (x = 0) to the lower's (x = 1). A charge's relaxation energy is its energy at the other's structure above its own minimum. Its phonon energy is from the cell's curvature along Q about that minimum, and its Huang–Rhys factor counts the phonons in its relaxation. A barrier on the curves is the least classical energy at which the two states meet, with the carrier at its band's edge. Tunnelling or a crossing off the line can make a real activation energy far lower, and a repulsive centre's field adds to it. Marcus's is (released − λ)²/4λ, for the mean relaxation energy λ, where the two are within twofold. A capture is inverted if it releases more than the final charge's relaxation energy. Light's energies are vertical ones, between the level and that band's edge. They're given where they lie in the gap and both charges keep the carrier on the defect, and don't show that it glows. A width is at half height, for a Gaussian. It takes one vibration along the line for all those in the cell, and so is narrower than they would give wherever soft and stiff ones both take part. A cross-section is for direct capture by many phonons alone, into one final structure, and is the coefficient over √(3kT/m), with the density-of-states mass. It leaves out capture through excited or hydrogen-like states, other vibrations, Auger capture and light, so a real one can be far larger. The carrier is taken to be in its band, though many oxides trap holes by themselves. A host's atom between the sites, with an empty site beside it, has sometimes just swung aside by about 1 Å, with its bonds whole. A small v is a vacancy.", "notes_with_values_in_HSE06_unless_they_name_another_method": ["Some of these results are doubtful; see the notes after them."], "band_gap_eV": {"HSE06": 2.54, "DD-r²SCAN": 3.35, "HISS": 3.46, "r²SCAN": 1.26}, "level_above_valence_band_eV": {"HSE06": 0.45, "DD-r²SCAN": 0.96, "HISS": 0.97, "r²SCAN": -0.12}, "distance_between_the_minima_u½Å": {"HSE06": 2.54, "DD-r²SCAN": 2.69, "HISS": 2.78, "r²SCAN": 0.55}, "longest_move_of_an_atom_Å": {"HSE06": 0.17, "DD-r²SCAN": 0.18, "HISS": 0.19, "r²SCAN": 0.02}, "part_of_each_relaxation_energy_from_ions_beyond_the_cell_eV": 0.21, "states": [{"charge": 1, "net_spin_μB": 2, "structure_in_HSE06": "One Al lies on a 4-fold site of Zn, with 4 O at 1.74 to 1.81 Å. A 4-fold site of Zn is empty, 3.21 Å from the Al.", "relaxation_energy_eV": {"HSE06": 0.56, "DD-r²SCAN": 0.76, "HISS": 0.92, "r²SCAN": 0.24}, "phonon_energy_meV": {"HSE06": 24, "DD-r²SCAN": 26, "HISS": 27, "r²SCAN": 28}, "Huang_Rhys_factor": {"HSE06": 17.0, "DD-r²SCAN": 24.0, "HISS": 29.0, "r²SCAN": 4.0}}, {"charge": 0, "net_spin_μB": 1, "structure_in_HSE06": "One Al lies on a 4-fold site of Zn, with 4 O at 1.73 to 1.81 Å. A 4-fold site of Zn is empty, 3.22 Å from the Al.", "relaxation_energy_eV": {"HSE06": 0.74, "DD-r²SCAN": 0.96, "HISS": 1.08, "r²SCAN": 0.24}, "phonon_energy_meV": {"HSE06": 30, "DD-r²SCAN": 31, "HISS": 33, "r²SCAN": 29}, "Huang_Rhys_factor": {"HSE06": 21.0, "DD-r²SCAN": 27.0, "HISS": 30.0, "r²SCAN": 4.1}}], "electron_capture": {"reaction": "Al_Zn–v_Zn(+1) + e⁻ → Al_Zn–v_Zn(0)", "centre": "attractive", "energy_released_eV": {"HSE06": 2.1, "DD-r²SCAN": 2.39, "HISS": 2.49, "r²SCAN": 1.38}, "barrier_rests_on_an_extended_curve_in": "HSE06, DD-r²SCAN, HISS and r²SCAN", "barrier_on_the_curves_eV": {"HSE06": "0.6 to 1.0, by where the extension begins"}, "Marcus's_barrier_eV": {"HSE06": 0.81, "DD-r²SCAN": 0.68, "HISS": 0.56, "r²SCAN": 1.36}, "emitted_light_eV": {"HSE06": 1.36, "DD-r²SCAN": 1.43, "HISS": 1.41, "r²SCAN": 1.14}, "its_width_at_0_K_eV": {"DD-r²SCAN": 0.45, "HISS": 0.48, "r²SCAN": 0.29}, "absorbed_light_that_frees_the_carrier_eV": {"DD-r²SCAN": 3.15, "HISS": 3.41}, "doubts_on_the_cross_section": "An attractive centre often captures much faster through its hydrogen-like states.", "direct_multiphonon_cross_section_at_300_K_cm²": {"DD-r²SCAN": 6.7e-21, "HISS": 3.7e-20, "r²SCAN": 5.2e-24}, "its_range_among_the_hybrids_in_decades": 0.7, "in_HSE06": {"coupling_eV_per_u½Å": 0.0052, "coupling_taken_at": "Al_Zn–v_Zn(0)", "Sommerfeld_factor_at_300_K": 8.9}}, "hole_capture": {"reaction": "Al_Zn–v_Zn(0) + h⁺ → Al_Zn–v_Zn(+1)", "centre": "neutral", "energy_released_eV": {"HSE06": 0.45, "DD-r²SCAN": 0.96, "HISS": 0.97, "r²SCAN": -0.12}, "barrier_rests_on_an_extended_curve_in": "DD-r²SCAN and HISS", "barrier_on_the_curves_eV": {"HSE06": 0.01, "DD-r²SCAN": 0.01, "HISS": 0.0}, "Marcus's_barrier_eV": {"HSE06": 0.02, "DD-r²SCAN": 0.0, "HISS": 0.0, "r²SCAN": 0.13}, "emitted_light_eV": {"DD-r²SCAN": 0.2, "HISS": 0.05}, "absorbed_light_that_frees_the_carrier_eV": {"HSE06": 1.19, "DD-r²SCAN": 1.92, "HISS": 2.05, "r²SCAN": 0.12}, "doubts_on_the_cross_section": "The coupling was taken at a minimum beyond the stretch over which the curves follow one orbital, so it may be another orbital's. A value over 2.5e-14 cm² passes what s-wave scattering allows at 300 K, so it only shows that the capture is very fast.", "direct_multiphonon_cross_section_at_300_K_cm²": {"HSE06": 3.6e-14, "DD-r²SCAN": 3.3e-14, "HISS": 4.1e-14, "r²SCAN": 1e-17}, "its_range_among_the_hybrids_in_decades": 0.1, "in_HSE06": {"coupling_eV_per_u½Å": 0.041, "coupling_taken_at": "Al_Zn–v_Zn(+1)", "Sommerfeld_factor_at_300_K": 1.0, "coefficient_at_300_K_cm³_per_s": 3.3e-07, "cross_section_cm²": {"150 K": 5.7e-14, "450 K": 2.7e-14}, "its_activation_energy_near_300_K_eV": -0.02}}, "agreement_between_methods": {"the_level_lies": {"in the gap's lower half": "HSE06, DD-r²SCAN and HISS", "outside the gap": "r²SCAN"}, "the_lower_barrier_on_the_curves_is": {"the hole's": "DD-r²SCAN, HISS and r²SCAN"}, "the_electron's_capture_is": {"inverted": "HSE06, DD-r²SCAN, HISS and r²SCAN"}, "the_hole's_capture_is": {"not inverted": "HSE06 and r²SCAN", "inverted": "DD-r²SCAN and HISS"}, "range_of_λ_among_the_hybrids_as_percent_of_its_mean": 42}, "atoms_in_HSE06": {"orbital_that_takes_the_carrier": "By Löwdin's projections at x = 0.5 and one k-point, which can make like atoms differ, it has 64% on O6 (mostly p) and 7% on O5 (mostly p), and 4% on the half of the atoms that is furthest from the defect.", "bonds_and_near_distances_that_change_most_Å_from_+1_to_0": ["Zn1–O6 2.012 → 1.892", "O6–Zn2 2.002 → 1.883", "Zn3–O6 2.003 → 1.889", "O6–O7 3.670 → 3.563", "O6–O1 3.695 → 3.615", "O5–O1 3.374 → 3.448", "Zn3–O10 1.954 → 2.013", "Zn1–O8 1.957 → 2.010", "Zn1–O9 1.954 → 2.006"], "shortest_distances_between_a_vacancy's_neighbours_Å": ["O–O 3.37 → 3.45 (3.21 in the perfect crystal)", "O–O 3.47 → 3.45 (3.24 in the perfect crystal)", "O–O 3.47 → 3.54 (3.24 in the perfect crystal)", "O–O 3.67 → 3.56 (3.24 in the perfect crystal)", "O–O 3.70 → 3.61 (3.21 in the perfect crystal)", "O–O 3.70 → 3.73 (3.21 in the perfect crystal)"], "columns": "atom | place at x = 0, in Å from the defect's middle | move to x = 1, in Å | moments at x = 0 and 1, in μB | Bader charges likewise", "nearest_atoms": ["Al1 | 0.00 -0.93 1.31 | 0.00 -0.01 0.01 | 0.00 0.00 | 2.55 2.55", "O1 | 0.00 0.77 0.93 | -0.02 -0.01 0.04 | 0.00 0.00 | -1.48 -1.48", "O2 | 1.47 -1.79 0.74 | 0.00 0.00 0.01 | 0.00 0.00 | -1.47 -1.47", "O3 | -1.47 -1.79 0.74 | -0.01 -0.01 0.01 | 0.00 0.00 | -1.47 -1.47", "O4 | 0.00 -0.99 3.12 | -0.01 -0.01 0.01 | 0.00 0.00 | -1.46 -1.46", "O5 | 0.00 -0.96 -1.97 | -0.02 -0.08 -0.01 | 0.04 0.01 | -1.27 -1.28", "O6 | 1.83 1.99 -2.04 | -0.11 -0.04 0.06 | 0.82 0.01 | -0.77 -1.28", "O7 | -1.84 1.99 -2.04 | -0.01 0.01 0.00 | 0.82 0.82 | -0.77 -0.77", "Zn2 | 1.61 3.82 -1.27 | 0.01 -0.11 -0.05 | 0.02 0.00 | 1.32 1.30", "Zn3 | 3.31 0.86 -1.28 | -0.12 0.08 -0.05 | 0.02 0.00 | 1.32 1.30", "O8 | 1.62 3.73 -4.55 | 0.00 0.00 -0.01 | 0.01 0.00 | -1.30 -1.31", "O9 | 3.25 0.91 -4.55 | 0.00 0.00 -0.01 | 0.01 0.00 | -1.30 -1.31", "O10 | 4.86 1.86 -1.94 | 0.02 -0.01 0.01 | 0.03 0.00 | -1.29 -1.31"]}, "curves_in_HSE06": {"columns": "x | Q in u½Å | the cell's energy in eV above its own minimum, of Al_Zn–v_Zn(+1) | of Al_Zn–v_Zn(0). Brackets mark a point that the curve leaves out, as one charge's electrons are changing their state there or before it, and a dash one that wasn't obtained.", "points": ["-2.44 | -6.20 | 2.582 | –", "-1.76 | -4.48 | 1.387 | –", "-1.14 | -2.90 | 0.595 | –", "-0.57 | -1.44 | 0.148 | (0.850)", "0.00 | 0.00 | 0.000 | (0.531)", "0.25 | 0.63 | 0.028 | 0.345", "0.50 | 1.27 | 0.106 | 0.164", "0.75 | 1.90 | 0.220 | 0.043", "1.00 | 2.54 | 0.351 | 0.000", "1.46 | 3.70 | (0.644) | 0.152", "1.90 | 4.83 | (1.139) | 0.613", "2.35 | 5.96 | – | 1.411", "2.81 | 7.13 | – | 2.611"]}, "host_crystal": {"primitive_cell_Å": ["3.2354 0.0000 0.0000", "-1.6177 2.8020 0.0000", "0.0000 0.0000 5.2115"], "supercell_matrix": [[2, 4, -1], [1, -3, -1], [-4, -3, -1]], "nearest_image_Å": 12.4, "means_over_directions_in_r²SCAN": {"optical_permittivity": 4.36, "static_permittivity": 9.08, "mean_longitudinal_optical_phonon_meV": 70}, "masses_of_one_band_and_valley_in_HSE06": {"electron": {"density_of_states": 0.25, "harmonic_mean": 0.25}, "hole": {"density_of_states": 1.7, "harmonic_mean": 0.7}}}, "notes_on_the_results": {"notes_with_values_in_HSE06_unless_they_name_another_method": ["This Al_Zn–v_Zn(0) lies 0.05 eV above the lowest that was found at that charge. The level between the two charges' lowest states is at 0.40 eV from the valence band's edge.", "In HSE06 the range of the electron's barrier includes an extension from a point at which two orbitals seem to mix, which tends to be too high.", "In HSE06 and DD-r²SCAN the carrier changes its orbital on the defect between the minima. The curves keep to one orbital, so barriers beyond that change are less sure.", "In r²SCAN Al_Zn–v_Zn(0) has a partly filled level, so its values are less sure.", "In r²SCAN the level lies outside the gap, so one of the two charges would give up its carrier to a band."]}, "run_times": ["HSE06 relaxation and search for lower electronic states in our DFT code, 3 runs (139 atoms): 30 to 50 s each on one H100.", "HSE06 in our DFT code: both charges' relaxations, the points of both curves, and the searches for lower electronic states (139 atoms): 231 s on one H100.", "HSE06 relaxation of the perfect supercell, and band edges in the primitive cell, in our DFT code (140 atoms): 13 s on one H200.", "HSE06 electron–phonon couplings with the band edges in our DFT code (139 atoms): 145 s on one H100.", "DD-r²SCAN in our DFT code: both charges' relaxations, the points of both curves, and the searches for lower electronic states (139 atoms): 256 s on one H100.", "DD-r²SCAN relaxation of the perfect supercell, and band edges in the primitive cell, in our DFT code (140 atoms): 17 s on one H200.", "HISS in our DFT code: both charges' relaxations, the points of both curves, and the searches for lower electronic states (139 atoms): 253 s on one H100.", "HISS relaxation of the perfect supercell, and band edges in the primitive cell, in our DFT code (140 atoms): 26 s on one H200.", "r²SCAN in our DFT code: both charges' relaxations, the points of both curves, and the searches for lower electronic states (139 atoms): 940 s on 32 vCPUs (AMD EPYC 9755).", "r²SCAN relaxation of the perfect supercell, and band edges in the primitive cell, in our DFT code (140 atoms): 12 s on 32 vCPUs (AMD EPYC)."]}